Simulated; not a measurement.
{"formula": "Nb5O12F", "space_group": "Pmma", "property": "Bader charges", "method": {"name": "r²SCAN, with Bader's analysis of the density", "program": "our DFT code", "known_error": "In our tests on over 100 crystals, our DFT code's and VASP's mean charges of an element differed by 0.01 e in the median, and by about 0.3 e at most, in perchlorates, where our DFT code's match a calculation with all the electrons."}, "notes": ["Sites are numbered by element in the order of the structure's list, and are given only where an element's atoms differ by 0.05 e or more.", "A Bader charge is not an oxidation state: in a salt it's usually smaller, and in an alloy it also counts how the atoms share the space.", "Our own script averages the atoms' charges, and gives any maximum of the density on a bond between two like atoms of a non-metal or metalloid to those atoms.", "The remaining notes are on the crystal's structure and ground state.", "The gap in r²SCAN is typically 20 to 30% too narrow, by our tests."], "values": {"mean_charges_e": {"Nb": 2.94, "O": -1.16, "F": -0.78}, "charges_of_unlike_sites_e": {"O1": -1.15, "O2": -1.13, "O3": -1.17, "O4": -1.2, "O5": -1.2, "O6": -1.11, "O7": -1.12}, "mean_basin_volumes_Å3": {"Nb": 8.9, "O": 13.3, "F": 13.7}}, "structure": {"cell": {"a": 17.784, "b": 3.804, "c": 6.438}, "sites": [["Nb", "2e", 0.25, 0, 0.242], ["Nb", "4i", 0.0642, 0, 0.3102], ["Nb", "4i", 0.1433, 0, 0.7847], ["O", "2e", 0.25, 0, 0.8111], ["O", "2f", 0.25, 0.5, 0.1934], ["O", "4i", 0.0483, 0, 0.6191], ["O", "4i", 0.1459, 0, 0.0933], ["O", "4i", 0.1714, 0, 0.4632], ["O", "4j", 0.0583, 0.5, 0.2809], ["O", "4j", 0.1293, 0.5, 0.8003], ["F", "2a", 0, 0, 0]], "relaxed_in": "r²SCAN", "starting_structure": "a calculated one from the Materials Project"}, "ground_state": {"method": "r²SCAN", "program": "our DFT code", "energy_above_hull_meV_per_atom": 24, "magnetic_order": "none"}, "run_times": {"this_property": ["Our DFT code, r²SCAN single point with Bader charges (36 atoms, 100 k-points): 12 s on 16 vCPUs (AMD EPYC)."]}}